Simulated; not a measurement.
{"formula": "BiSb3Se6", "space_group": "P2_1/m", "property": "band gap", "method": {"name": "HSE06, without phonons or spin–orbit coupling, but for the values that name the coupling", "program": "dft", "known_error": "In our tests on 56 compounds of Tl, Pb or Bi, HSE06 without spin–orbit coupling missed the measured gap by 0.5 eV on average, and was usually too wide."}, "notes": ["HSE06's band edges were sought on its k-mesh, at points where the ground state's bands lie at or near their edges, and where its own levels pointed to a narrower gap. So a place that symmetry doesn't fix is usually taken from those bands, and is only rough.", "The change that spin–orbit coupling makes to the gap is from HSE06 made self-consistent with it.", "In our tests on 16 gaps under 4 eV, HSE06 with the coupling was 0.2 eV narrower than measured on average, and it can be 1 eV narrower in an ionic crystal.", "Coordinates of k are in the reciprocal axes of the conventional cell.", "The remaining notes are on the crystal's structure and ground state.", "The ground state's band edges weren't searched for again with spin–orbit coupling, so its gap with that may be too wide. The ground state's two gaps alone don't show whether spin–orbit coupling has inverted the bands."], "caution": "Some of these results are doubtful; see the notes after them.", "values": {"band_gap_eV": 0.83, "gap_type": "indirect", "valence_top_at": "near k = (0.5, 0.15, −0.47)", "conduction_bottom_at": "near k = (0.23, 0, −0.07)", "least_direct_gap_eV": 1.08, "least_direct_gap_at": "near k = (0.3, 0, −0.13)", "band_gap_with_spin_orbit_eV": 0.56, "least_direct_gap_with_spin_orbit_eV": 0.79}, "structure": {"cell": {"a": 11.912, "b": 4.034, "c": 12.282, "beta": 105.68}, "sites": [["Bi", "2e", 0.1757, 0.25, 0.4963], ["Sb", "2e", 0.3521, 0.25, 0.9323], ["Sb", "2e", 0.5865, 0.25, 0.6448], ["Sb", "2e", 0.9426, 0.25, 0.1678], ["Se", "2e", 0.1313, 0.25, 0.9836], ["Se", "2e", 0.2521, 0.25, 0.2946], ["Se", "2e", 0.5859, 0.25, 0.9066], ["Se", "2e", 0.6128, 0.25, 0.4397], ["Se", "2e", 0.7589, 0.25, 0.2428], ["Se", "2e", 0.975, 0.25, 0.6204]], "relaxed_in": "r²SCAN+rVV10", "starting_structure": "a calculated one from the Alexandria database"}, "ground_state": {"method": "r²SCAN+rVV10", "program": "dft", "energy_above_hull_meV_per_atom": 23, "band_gap_eV": 0.57, "band_gap_with_spin_orbit_eV": 0.33, "magnetic_order": "none"}, "notes_on_the_results": {"notes": ["In so narrow a gap the coupling may have inverted the bands, which this calculation doesn't check."]}, "run_times": {"this_property": ["HSE06 single point with band energies, 2 runs (20 atoms, bands at 8 k-points): 57 s (18 k-points) and 1.9 min (36 k-points) on 32 vCPUs (AMD EPYC).", "HSE06 single point with band energies (20 atoms, 8 k-points, bands at 7 k-points): 53 s on 16 vCPUs (AMD EPYC).", "HSE06+SOC single point with band energies (20 atoms, 18 k-points, bands at 3 k-points): 16 min on 8 vCPUs (AMD EPYC).", "Together these used 3.9 vCPU-hours."]}}